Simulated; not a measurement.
{"material": "BaHf₀.₂₅Ti₀.₇₅O₃/LaScO₃ on LaScO₃(001)", "family": "junctions of perovskite oxides", "design": {"substrate": "LaScO3", "face": "001", "first": "BaHf0.25Ti0.75O3", "second": "LaScO3"}, "junction": "BaHf₀.₂₅Ti₀.₇₅O₃/LaScO₃ on LaScO₃(001)", "structure": "perovskite", "substrate": "LaScO₃", "face": "(001)", "method": {"program": "dft", "version": "0.2.0 for most permittivities and relaxations of superlattices", "settings": "PAW at 520 eV. Each layer is relaxed in r²SCAN as a strained bulk crystal. Its band edges are those of a dielectric-dependent hybrid, which is PBE0 with its share of exact exchange set once to the inverse of the layer's electronic permittivity in r²SCAN. r²SCAN adds the shifts from a finer k-mesh and from spin–orbit coupling. The potentials at the atoms of an r²SCAN superlattice line up the two layers, whose middles are held while the interfaces relax, and the barriers are the mean of its two interfaces'."}, "check_against_measurements": {"summary": "The barrier for holes was compared with five measured junctions (Schafranek et al., 2011; Treske et al., 2015; Baniecki et al., 2017; Kim et al., 2019; Hoffmann et al., 2026), which are too few for a verdict. Two of the five are photoemission values that their authors think 0.3 and 0.4 eV too small, and two more junctions were left out since laboratories disagree. Its mean error was 0.58 eV in a value, more than the measured values' mean size of 0.34 eV, and 0.43 eV in a change between two junctions, which beats predicting no change (0.73 eV) only through one of the five. Two barriers calculated as 1.1 eV were measured as 0.16 and 0.30 eV, and one calculated as −0.54 eV as 0.15 eV. HSE06, which hadn't been chosen beforehand, did better on the same five, with 0.37 eV in a value and 0.16 eV in a change. The barrier for electrons did worse than predicting no change, with a mean error of 1.2 eV on six junctions, whose values were derived from valence offsets and gaps, or from tunnelling fits that their authors call underestimates (Kim et al., 2017 and 2019; Cho et al., 2021). Alloys and the gaps are unchecked.", "properties": {"barrier for holes": {"bar": "missed, with too few cases, an error in a change of 0.43 eV, against a bar of 0.35 and 0.73 for predicting no change, and an error in a value of 0.58 eV, against a bar of 0.17", "least_change_taken_as_resolved": "0.75 eV"}}, "failed": {"barrier for electrons": "an error in a change of 0.83 eV, against a bar of 0.13 and 0.27 for predicting no change"}}, "warnings": "An alloy is one small ordered cell, the interfaces are undoped, and the atoms don't vibrate. Whether a layer could be grown, or would relax its strain, separate or take another structure, is untested. Each bulk layer keeps a centre of inversion, so a ferroelectric is calculated unpolarised. The superlattice's free planes can polarise. In five junctions with a titanate, barring their moves in the plane changed the r²SCAN line-up by up to 0.05 eV. Relaxed in the DFT code's r²SCAN, eleven alloys' lattice constants lay from 0.1% below to 0.8% above the interpolated ones, so an alloy's strains can be out by that much. Two B cations in equal amounts are in rock-salt order, whose gap may be far from a random alloy's. The layers share an AO plane at one interface and a BO₂ plane at the other, and the barriers are the mean of the two. Those planes leave no charge even where the cations' valences differ, so any electron gas is left out.", "definitions": "The barrier for electrons is the second layer's conduction edge less the first's, and that for holes is the first's valence edge less the second's. Of the four methods, the last is the result, and the only one that the check against measurements speaks of. The substrate only sets the lattice in the plane. Strain is positive under tension, against a lattice that in an alloy is interpolated linearly between calculated ones.", "barriers_from_the_first_layer_into_the_second_eV": {"r²SCAN": {"electrons": 2.214, "holes": 0.012}, "HSE06": {"electrons": 2.498, "holes": -0.005}, "dielectric-dependent hybrid": {"electrons": 2.576, "holes": 0.195}, "that hybrid with spin–orbit coupling": {"electrons": 2.584, "holes": 0.19}}, "calculated_alignment": "straddling (type I)", "layers": [{"material": "BaHf₀.₂₅Ti₀.₇₅O₃", "is_an_ordered_model_of_an_alloy": true, "strains_along_the_cell_vectors_in_the_plane_percent": [0.35, 0.35], "principal_strains_in_the_plane_percent": [0.35, 0.35], "strain_along_the_growth_percent": -0.22, "mean_bonds_A": {"Hf–O": 2.084, "Ti–O": 2.003}, "mean_B_O_B_angles_degrees": {"in the plane": 180.0, "across the plane": 180.0}, "electronic_permittivity_r2scan": 5.51, "share_of_exact_exchange": 0.181, "orbitals_of_the_edges_r2scan": {"valence": {"O 2p": 0.998}, "conduction": {"Ti 3d": 0.997}}, "gap_eV": {"r²SCAN": 2.211, "HSE06": 3.282, "dielectric-dependent hybrid": 3.401, "that hybrid with spin–orbit coupling": 3.395}, "structure_before_relaxing_A": {"symbols": ["O", "O", "O", "O", "O", "O", "O", "O", "O", "O", "O", "O", "Hf", "Ti", "Ti", "Ti", "Ba", "Ba", "Ba", "Ba"], "cell": [[5.733, 0.0, 0.0], [0.0, 5.733, 0.0], [0.0, 0.0, 8.063076]], "positions": [[1.289925, 1.576575, -0.201562], [4.156425, 1.289925, 0.201562], [1.576575, 4.443075, -0.201562], [4.443075, 4.156425, 0.201562], [0.286671, 0.0, 2.015769], [2.579829, 2.8665, 2.015769], [1.289925, 1.576575, 4.2331], [4.156425, 1.289925, 3.829976], [1.576575, 4.443075, 4.2331], [4.443075, 4.156425, 3.829976], [-0.286671, 0.0, 6.047307], [3.153171, 2.8665, 6.047307], [0.0, 0.0, 0.0], [2.8665, 2.8665, 0.0], [0.0, 0.0, 4.031538], [2.8665, 2.8665, 4.031538], [2.8665, 0.0, 2.015769], [0.0, 2.8665, 2.015769], [2.8665, 0.0, 6.047307], [0.0, 2.8665, 6.047307]]}, "structure_after_relaxing_A": {"symbols": ["O", "O", "O", "O", "O", "O", "O", "O", "O", "O", "O", "O", "Hf", "Ti", "Ti", "Ti", "Ba", "Ba", "Ba", "Ba"], "cell": [[5.733, 0.0, 0.0], [0.0, 5.733, 0.0], [-0.000164, 0.000226, 8.062178]], "positions": [[1.473563, 1.473822, 8.062189], [4.259403, 1.473722, -1.9e-05], [1.473433, 4.259503, 8.062196], [4.259273, 4.259404, -1.1e-05], [-3.3e-05, 8.4e-05, 2.08247], [2.866411, 2.866559, 2.042089], [1.433696, 1.434018, 4.031025], [4.299022, 1.433886, 4.031152], [1.433814, 4.29934, 4.031026], [4.29914, 4.299207, 4.031152], [5.732869, 0.000142, 5.979708], [2.866425, 2.866667, 6.020088], [0.0, 0.0, -0.0], [2.8665, 2.8665, -0.0], [-8.2e-05, 0.000113, 4.031089], [2.866418, 2.866613, 4.031089], [2.866477, -6e-06, 2.057129], [-0.000129, 2.866523, 2.057108], [2.86636, 0.000232, 6.005049], [-3.4e-05, 2.866703, 6.00507]]}}, {"material": "LaScO₃", "is_an_ordered_model_of_an_alloy": false, "strains_along_the_cell_vectors_in_the_plane_percent": [0.0, 0.0], "principal_strains_in_the_plane_percent": [0.0, 0.0], "strain_along_the_growth_percent": -0.12, "mean_bonds_A": {"Sc–O": 2.104}, "mean_B_O_B_angles_degrees": {"in the plane": 149.3, "across the plane": 147.5}, "electronic_permittivity_r2scan": 4.64, "share_of_exact_exchange": 0.216, "orbitals_of_the_edges_r2scan": {"valence": {"O 2p": 0.96, "La 5p": 0.011, "La 5d": 0.019, "La 4f": 0.006}, "conduction": {"O 2p": 0.022, "Sc 3d": 0.63, "La 5d": 0.099, "La 4f": 0.249}}, "gap_eV": {"r²SCAN": 4.437, "HSE06": 5.776, "dielectric-dependent hybrid": 6.172, "that hybrid with spin–orbit coupling": 6.168}, "structure_before_relaxing_A": {"symbols": ["O", "O", "O", "O", "O", "O", "O", "O", "O", "O", "O", "O", "Sc", "Sc", "Sc", "Sc", "La", "La", "La", "La"], "cell": [[5.733, 0.0, 0.0], [0.0, 5.733, 0.0], [0.0, 0.0, 8.107]], "positions": [[1.289925, 1.576575, -0.202692], [4.156425, 1.289925, 0.202692], [1.576575, 4.443075, -0.202692], [4.443075, 4.156425, 0.202692], [0.286626, 0.0, 2.02675], [2.579874, 2.8665, 2.02675], [1.289925, 1.576575, 4.256192], [4.156425, 1.289925, 3.850808], [1.576575, 4.443075, 4.256192], [4.443075, 4.156425, 3.850808], [-0.286626, 0.0, 6.08025], [3.153126, 2.8665, 6.08025], [0.0, 0.0, 0.0], [2.8665, 2.8665, 0.0], [0.0, 0.0, 4.0535], [2.8665, 2.8665, 4.0535], [2.8665, 0.0, 2.02675], [0.0, 2.8665, 2.02675], [2.8665, 0.0, 6.08025], [0.0, 2.8665, 6.08025]]}, "structure_after_relaxing_A": {"symbols": ["O", "O", "O", "O", "O", "O", "O", "O", "O", "O", "O", "O", "Sc", "Sc", "Sc", "Sc", "La", "La", "La", "La"], "cell": [[5.733, 0.0, 0.0], [0.0, 5.733, 0.0], [0.0, 0.0, 8.097501]], "positions": [[1.182107, 1.69116, 7.6738], [4.048607, 1.17534, 0.423701], [1.684393, 4.55766, 7.6738], [4.550893, 4.04184, 0.423701], [0.56364, 0.175148, 2.024375], [2.30286, 3.041648, 2.024375], [1.182107, 1.69116, 4.472452], [4.048607, 1.17534, 3.625049], [1.684393, 4.55766, 4.472452], [4.550893, 4.04184, 3.625049], [5.16936, -0.175148, 6.073126], [3.43014, 2.691352, 6.073126], [0.0, 0.0, -0.0], [2.8665, 2.8665, -0.0], [0.0, 0.0, 4.048751], [2.8665, 2.8665, 4.048751], [2.921745, -0.229547, 2.024375], [-0.055245, 2.636953, 2.024375], [2.811255, 0.229547, 6.073126], [0.055245, 3.096047, 6.073126]]}}], "superlattice": {"thicknesses_A": {"BaHf₀.₂₅Ti₀.₇₅O₃": 22.2, "LaScO₃": 26.3}, "atoms_held": [1, 3, 6, 8, 11, 14, 17, 20, 23, 26, 29, 31, 34, 36, 39, 42, 45, 48, 51, 53, 56, 59, 63, 66, 70, 73, 76, 79, 82, 85, 89, 92, 95, 98, 102, 105, 108, 111, 115, 118], "structure_before_relaxing_A": {"symbols": ["O", "O", "O", "O", "O", "O", "O", "O", "O", "O", "O", "O", "O", "O", "O", "O", "O", "O", "O", "O", "O", "O", "O", "O", "O", "O", "O", "O", "O", "O", "O", "O", "O", "Hf", "Hf", "Hf", "Ti", "Ti", "Ti", "Ti", "Ti", "Ti", "Ti", "Ti", "Ba", "Ba", "Ba", "Ba", "Ba", "Ba", "Ba", "Ba", "Ba", "Ba", "Ba", "O", "O", "O", "O", "O", "O", "O", "O", "O", "O", "O", "O", "O", "O", "O", "O", "O", "O", "O", "O", "O", "O", "O", "O", "O", "O", "O", "O", "O", "O", "O", "O", "O", "O", "O", "O", "O", "O", "O", "Sc", "Sc", "Sc", "Sc", "Sc", "Sc", "Sc", "Sc", "Sc", "Sc", "Sc", "Sc", "Sc", "La", "La", "La", "La", "La", "La", "La", "La", "La", "La", "La", "La", "La"], "cell": [[5.733, 0.0, 0.0], [0.0, 5.733, 0.0], [-0.000451, 0.000622, 48.487868]], "positions": [[1.473727, 1.473596, 1.1e-05], [1.473563, 1.473822, 8.062189], [1.473399, 1.474048, 16.124367], [4.259239, 1.473948, 8.062159], [4.259075, 1.474174, 16.124337], [1.473597, 4.259277, 1.8e-05], [1.473433, 4.259503, 8.062196], [1.473269, 4.259729, 16.124374], [4.259109, 4.25963, 8.062167], [4.258945, 4.259856, 16.124345], [5.732967, 8.4e-05, 2.08247], [5.732803, 0.00031, 10.144648], [5.732639, 0.000536, 18.206826], [2.866411, 2.866559, 2.042089], [2.866247, 2.866785, 10.104267], [2.866083, 2.867011, 18.166445], [1.433696, 1.434018, 4.031025], [1.433532, 1.434244, 12.093203], [1.433368, 1.43447, 20.155381], [4.299022, 1.433886, 4.031152], [4.298858, 1.434112, 12.09333], [4.298694, 1.434338, 20.155508], [1.433814, 4.29934, 4.031026], [1.43365, 4.299566, 12.093204], [1.433486, 4.299792, 20.155382], [4.29914, 4.299207, 4.031152], [4.298976, 4.299433, 12.09333], [4.298812, 4.299659, 20.155508], [5.732869, 0.000142, 5.979708], [5.732705, 0.000368, 14.041886], [2.866425, 2.866667, 6.020088], [2.866261, 2.866893, 14.082266], [2.866097, 2.867119, 22.144444], [-0.0, 0.0, 0.0], [5.732836, 0.000226, 8.062178], [5.732672, 0.000452, 16.124356], [2.866336, 2.866726, 8.062178], [2.866172, 2.866952, 16.124356], [5.732918, 0.000113, 4.031089], [5.732754, 0.000339, 12.093267], [5.73259, 0.000565, 20.155445], [2.866418, 2.866613, 4.031089], [2.866254, 2.866839, 12.093267], [2.86609, 2.867065, 20.155445], [2.866477, 5.732994, 2.057129], [2.866313, 0.00022, 10.119307], [2.866149, 0.000446, 18.181485], [5.732871, 2.866523, 2.057108], [5.732707, 2.866749, 10.119286], [5.732543, 2.866975, 18.181464], [2.86636, 0.000232, 6.005049], [2.866196, 0.000458, 14.067227], [-3.4e-05, 2.866703, 6.00507], [5.732802, 2.866929, 14.067248], [5.732638, 2.867155, 22.129426], [1.181656, 1.691782, 23.771664], [1.181656, 1.691782, 31.869165], [1.181656, 1.691782, 39.966666], [4.048156, 1.175962, 24.619066], [4.048156, 1.175962, 32.716567], [4.048156, 1.175962, 40.814068], [4.048607, 1.17534, 0.423701], [1.683942, 4.558282, 23.771664], [1.683942, 4.558282, 31.869165], [1.683942, 4.558282, 39.966666], [4.550442, 4.042462, 24.619066], [4.550442, 4.042462, 32.716567], [4.550442, 4.042462, 40.814068], [4.550893, 4.04184, 0.423701], [0.563189, 0.175769, 26.21974], [0.563189, 0.175769, 34.317241], [0.563189, 0.175769, 42.414742], [2.302409, 3.042269, 26.21974], [2.302409, 3.042269, 34.317241], [2.302409, 3.042269, 42.414742], [1.181656, 1.691781, 28.667817], [1.181656, 1.691782, 36.765318], [1.181656, 1.691781, 44.862819], [4.048156, 1.175962, 27.820414], [4.048156, 1.175962, 35.917915], [4.048156, 1.175962, 44.015416], [1.683942, 4.558282, 28.667817], [1.683942, 4.558282, 36.765318], [1.683942, 4.558282, 44.862819], [4.550442, 4.042462, 27.820414], [4.550442, 4.042462, 35.917915], [4.550442, 4.042462, 44.015416], [5.168909, 5.558474, 22.17099], [5.168909, 5.558474, 30.268491], [5.168909, 5.558474, 38.365992], [5.168909, 5.558473, 46.463493], [3.429689, 2.691974, 30.268491], [3.429689, 2.691974, 38.365992], [3.429689, 2.691974, 46.463493], [5.732549, 0.000621, 24.195365], [5.732549, 0.000621, 32.292866], [5.732549, 0.000621, 40.390367], [2.866049, 2.867121, 24.195365], [2.866049, 2.867121, 32.292866], [2.866049, 2.867121, 40.390367], [2.8665, 2.8665, -0.0], [5.732549, 0.000621, 28.244116], [5.732549, 0.000621, 36.341617], [5.732549, 0.000621, 44.439118], [2.866049, 2.867121, 28.244116], [2.866049, 2.867121, 36.341617], [2.866049, 2.867121, 44.439118], [2.921294, 5.504074, 26.21974], [2.921294, 5.504074, 34.317241], [2.921294, 5.504074, 42.414742], [5.677304, 2.637574, 26.21974], [5.677304, 2.637574, 34.317241], [5.677304, 2.637574, 42.414742], [2.810804, 0.230168, 22.17099], [2.810804, 0.230168, 30.268491], [2.810804, 0.230168, 38.365992], [2.810804, 0.230168, 46.463493], [0.054794, 3.096668, 30.268491], [0.054794, 3.096668, 38.365992], [0.054794, 3.096668, 46.463493]]}, "structure_after_relaxing_A": {"symbols": ["O", "O", "O", "O", "O", "O", "O", "O", "O", "O", "O", "O", "O", "O", "O", "O", "O", "O", "O", "O", "O", "O", "O", "O", "O", "O", "O", "O", "O", "O", "O", "O", "O", "Hf", "Hf", "Hf", "Ti", "Ti", "Ti", "Ti", "Ti", "Ti", "Ti", "Ti", "Ba", "Ba", "Ba", "Ba", "Ba", "Ba", "Ba", "Ba", "Ba", "Ba", "Ba", "O", "O", "O", "O", "O", "O", "O", "O", "O", "O", "O", "O", "O", "O", "O", "O", "O", "O", "O", "O", "O", "O", "O", "O", "O", "O", "O", "O", "O", "O", "O", "O", "O", "O", "O", "O", "O", "O", "O", "Sc", "Sc", "Sc", "Sc", "Sc", "Sc", "Sc", "Sc", "Sc", "Sc", "Sc", "Sc", "Sc", "La", "La", "La", "La", "La", "La", "La", "La", "La", "La", "La", "La", "La"], "cell": [[5.733, 0.0, 0.0], [0.0, 5.733, 0.0], [-0.000451, 0.000622, 48.487868]], "positions": [[1.225361, 1.637552, -0.411528], [1.473563, 1.473822, 8.062189], [1.464125, 1.476638, 16.119933], [4.259239, 1.473948, 8.062159], [4.257615, 1.47669, 16.150659], [1.621105, 4.529159, -0.413438], [1.473433, 4.259503, 8.062196], [1.468817, 4.259887, 16.109088], [4.259109, 4.25963, 8.062167], [4.252835, 4.260411, 16.143633], [5.852949, -0.016275, 2.05711], [5.732803, 0.00031, 10.144648], [5.777003, -0.040738, 18.216048], [2.759174, 2.846302, 2.118647], [2.866247, 2.866785, 10.104267], [2.805486, 2.861173, 18.163706], [1.412862, 1.358997, 4.086235], [1.433532, 1.434244, 12.093203], [1.416439, 1.325637, 20.292739], [4.35408, 1.361948, 4.01239], [4.298858, 1.434112, 12.09333], [4.319383, 1.385779, 20.069124], [1.444331, 4.234564, 4.088081], [1.43365, 4.299566, 12.093204], [1.502882, 4.280157, 20.304548], [4.253391, 4.238455, 4.016527], [4.298976, 4.299433, 12.09333], [4.247044, 4.281397, 20.119196], [5.717338, -0.032623, 5.988603], [5.732705, 0.000368, 14.041886], [2.877395, 2.841495, 6.058728], [2.866261, 2.866893, 14.082266], [3.04828, 2.685109, 22.051259], [-0.040976, 0.034668, -0.028214], [5.732836, 0.000226, 8.062178], [5.729593, 0.008423, 16.133821], [2.866336, 2.866726, 8.062178], [2.855674, 2.879475, 16.12836], [5.755735, 0.129069, 4.048105], [5.732754, 0.000339, 12.093267], [5.691115, 0.142008, 20.197925], [2.841285, 3.000295, 4.036612], [2.866254, 2.866839, 12.093267], [2.893892, 3.029586, 20.168252], [2.878417, 5.747226, 2.100328], [2.866313, 0.00022, 10.119307], [2.85024, 0.042181, 18.164565], [5.716864, 2.88108, 2.100906], [5.732707, 2.866749, 10.119286], [5.735034, 2.898417, 18.170113], [2.873924, 0.025841, 6.038097], [2.866196, 0.000458, 14.067227], [-0.010516, 2.889928, 6.038263], [5.732802, 2.866929, 14.067248], [5.75874, 2.947521, 22.168503], [1.261742, 1.637069, 23.997884], [1.181656, 1.691782, 31.869165], [1.183914, 1.69292, 39.958981], [4.089955, 1.164317, 24.45214], [4.048156, 1.175962, 32.716567], [4.051961, 1.184016, 40.804456], [4.054732, 1.193854, 0.077892], [1.833585, 4.638891, 23.810875], [1.683942, 4.558282, 31.869165], [1.680929, 4.559272, 39.957363], [4.589082, 4.034729, 24.580421], [4.550442, 4.042462, 32.716567], [4.546754, 4.050947, 40.805959], [4.562776, 4.063856, 0.0703], [0.550476, 0.115905, 26.228069], [0.563189, 0.175769, 34.317241], [0.565894, 0.182396, 42.386291], [2.344936, 3.072386, 26.214315], [2.302409, 3.042269, 34.317241], [2.299462, 3.050973, 42.387344], [1.191481, 1.692487, 28.641788], [1.181656, 1.691782, 36.765318], [1.165678, 1.709497, 44.813683], [4.062747, 1.179586, 27.775447], [4.048156, 1.175962, 35.917915], [4.037379, 1.168316, 44.007655], [1.690399, 4.550749, 28.680816], [1.683942, 4.558282, 36.765318], [1.699593, 4.582595, 44.812795], [4.572742, 4.030647, 27.823119], [4.550442, 4.042462, 35.917915], [4.566918, 4.034818, 44.015791], [5.406921, 5.70844, 22.089722], [5.169088, 5.562214, 30.26657], [5.168909, 5.558474, 38.365992], [5.245558, 5.613795, 46.408553], [3.437333, 2.68385, 30.264799], [3.429689, 2.691974, 38.365992], [3.362946, 2.722595, 46.398722], [5.814723, -0.033222, 24.208023], [5.732549, 0.000621, 32.292866], [5.731596, 0.004755, 40.373707], [2.860512, 2.860448, 24.207342], [2.866049, 2.867121, 32.292866], [2.866342, 2.871386, 40.376157], [2.904198, 2.90826, -0.038718], [5.737435, -0.009055, 28.239207], [5.732549, 0.000621, 36.341617], [5.751938, 0.003993, 44.387769], [2.889009, 2.876058, 28.239012], [2.866049, 2.867121, 36.341617], [2.8484, 2.876161, 44.402474], [2.941927, 5.523119, 26.152259], [2.921294, 5.504074, 34.317241], [2.921667, 5.508933, 42.395194], [5.717045, 2.626615, 26.208692], [5.677304, 2.637574, 34.317241], [5.677878, 2.642096, 42.394701], [2.891306, 0.200935, 22.16143], [2.811532, 0.228563, 30.262567], [2.810804, 0.230168, 38.365992], [2.835009, 0.242617, 46.427201], [0.065456, 3.095287, 30.255468], [0.054794, 3.096668, 38.365992], [0.007749, 3.080405, 46.425556]]}}, "run_times": ["r²SCAN relaxation of a strained layer in the DFT code, 4 runs (20 atoms): 32 to 84 s each on 16 vCPUs (AMD EPYC, Intel Xeon).", "r²SCAN bands and permittivity of a strained layer in the DFT code, 2 runs (20 atoms): 61 to 172 s each on 16 vCPUs (AMD EPYC, Intel Xeon).", "r²SCAN, HSE06, dielectric-dependent hybrid and spin–orbit levels of a strained layer in the DFT code, 2 runs (20 atoms): 133 to 443 s each on 16 vCPUs (AMD EPYC, Intel Xeon).", "r²SCAN relaxation of the superlattice (120 atoms): 434 s on 16 vCPUs (Intel Xeon)."]}